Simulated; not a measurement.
{"material": "amorphous Si₉₄La₆ oxynitride with 70% N", "family": "silicate glasses and oxynitrides", "design": {"base": "Si", "second": "La", "second_percent": 6, "third": null, "third_percent": 0, "fourth": null, "fourth_percent": 0, "nitrogen": 70}, "nominal_atomic_percent": {"La": 2.44, "N": 41.54, "O": 17.8, "Si": 38.22}, "method": "One cell of this glass, which learned potentials quenched from the melt and DFT then relaxed. One cell's values scatter about the glass's. Springs kept the hot anions from pairing. So fast a quench leaves more disorder than a real glass has, and the composition may really crystallise or unmix. VASP then calculated the cells in r²SCAN+rVV10 at one k-point, without spin. A cell counts as relaxed if no force is over 0.15 eV/Å. A learned potential proposes how the ions follow a strain or a field, and directions in which it slides are pinned. That can leave one cell's modulus a fifth too high. The moduli are Voigt's averages, an upper bound. Neighbours are counted within 1.32 times the cation's usual distance to its three nearest anions, and their means are over the cations. The mean bond length averages each kind of bond's median. The formation energy is from the elements' crystals and molecules, whose runs had their own cutoff and k-meshes, with no correction. ε∞ and the Born charges are plain r²SCAN's. The spectrum is VASP's r²SCAN+U, with a U of 3 eV on La's 4f shell, in Dudarev's form. It is of independent electrons on a 2×2×2 mesh, with the empty bands raised by HSE06's shift from r²SCAN+U's levels. Tauc's line is fitted where α is 30,000 to 200,000 per cm, and no gap is given where it ends well below the cells' lowest transitions. The index is at 633 nm, from ε∞ in a finite field, with that spectrum's dispersion.", "check_against_measurements": {"summary": "Against measurements on dense films and bulk glasses of oxides and oxynitrides, this method's mean error, and its root-mean-square error in a change, were: density 1% low and 5% (45 cases); Young's modulus 18% low and 21% (29 cases); index 1% high and 3% (34 cases); dielectric constant κ 3% low and 37% (76 cases); Tauc gap 13% low and 23% (31 cases, and 1 with no value). Over amorphous materials of all sorts, they were 1% high and 2% for 50 bond lengths, and 1% high and 13% for 53 coordination numbers. No formation energy or thermal conductivity was compared. Those cases had no U on La, so the Tauc gap and the index with it haven't been compared with measurements.", "properties": {"density": {"bar": "met", "least_change_taken_as_resolved": "12%"}, "Young's modulus": {"bar": "missed, with an error in a change of 21% (23% among films), against a bar of 11% and 64% for predicting no change", "least_change_taken_as_resolved": "26%"}, "refractive index": {"bar": "missed, with an error in a change of 4.1% among films, against a bar of 3.5% and 19% for predicting no change", "least_change_taken_as_resolved": "7%"}, "dielectric constant κ": {"bar": "missed, with an error in a change of 37% (45% among films), against a bar of 15% and 90% for predicting no change", "least_change_taken_as_resolved": "45%"}, "Tauc gap": {"bar": "missed, with an error in a change of 23%, against a bar of 9% and 39% for predicting no change", "least_change_taken_as_resolved": "26%"}, "mean bond length": {"bar": "missed, with an error in a change of 2.7% among films, against a bar of 2% and 22% for predicting no change", "least_change_taken_as_resolved": "4%"}, "mean coordination number": {"bar": "missed, with an error in a change of 13% (15% among films), against a bar of 10% and 69% for predicting no change", "least_change_taken_as_resolved": "17%"}}}, "atoms_in_the_cell": {"La": 2, "N": 42, "O": 18, "Si": 39}, "density_g_per_cm3": 3.002, "youngs_modulus_gpa": 159.596, "mean_coordination": 4.122, "mean_bond_length_angstrom": 1.785, "formation_energy_ev_per_atom": -1.584, "static_dielectric_constant": 7.693, "refractive_index": 1.885, "tauc_gap_ev": 4.409, "bulk_modulus_gpa": 111.542, "shear_modulus_gpa": 63.255, "electronic_dielectric_constant": 3.463, "hse06_gap_between_levels_at_gamma_ev": 3.689, "failures": [], "structure_from_the_learned_potential": {"cubic_cell_side_angstrom": 10.77, "positions_angstrom": {"La": [[3.296, 7.595, 8.695], [1.163, 4.713, 8.728]], "N": [[1.522, 2.7, 2.632], [8.279, 0.435, 0.389], [3.79, 5.271, 10.544], [9.283, 7.903, 7.716], [7.611, 6.663, 9.482], [9.943, 2.638, 1.19], [6.043, 1.315, 9.455], [6.175, 5.568, 1.114], [1.395, 10.567, 3.632], [0.963, 4.309, 4.964], [3.879, 6.491, 2.3], [4.794, 5.662, 7.985], [1.385, 8.366, 1.631], [3.651, 0.737, 2.538], [5.072, 7.683, 10.424], [7.488, 3.153, 7.581], [10.082, 2.402, 7.259], [1.864, 9.274, 9.803], [0.787, 0.422, 0.783], [2.615, 5.649, 6.588], [9.827, 10.292, 7.946], [6.006, 10.635, 6.237], [1.066, 0.503, 6.393], [10.359, 1.953, 4.476], [7.336, 9.366, 9.515], [4.367, 2.851, 1.357], [7.518, 3.104, 1.615], [3.34, 10.454, 5.328], [4.956, 6.467, 5.337], [5.651, 4.486, 3.392], [9.988, 9.812, 5.117], [6.399, 4.152, 9.849], [5.41, 3.924, 6.023], [7.395, 10.091, 3.818], [8.551, 2.586, 9.685], [9.618, 4.98, 8.32], [1.661, 3.283, 0.007], [7.41, 5.888, 6.79], [9.954, 8.934, 10.485], [9.913, 10.023, 2.342], [3.452, 0.756, 10.345], [3.94, 3.189, 9.248]], "O": [[9.946, 4.355, 3.065], [5.709, 10.723, 0.837], [8.324, 3.741, 5.333], [3.467, 8.893, 3.173], [8.802, 5.177, 0.651], [6.127, 1.839, 4.246], [8.213, 1.122, 5.661], [1.076, 8.665, 6.656], [1.1, 6.766, 9.926], [3.406, 9.626, 7.5], [6.975, 8.175, 5.578], [1.08, 1.106, 8.994], [4.016, 1.209, 7.538], [6.13, 7.429, 3.178], [1.916, 6.863, 4.043], [8.64, 7.968, 3.572], [3.697, 2.906, 4.224], [5.804, 7.976, 7.808]], "Si": [[10.185, 9.085, 6.718], [9.073, 3.372, 8.254], [6.86, 0.504, 5.007], [9.651, 10.282, 0.711], [7.104, 4.245, 6.383], [4.299, 5.282, 6.45], [3.301, 3.616, 0.048], [8.508, 2.108, 0.515], [2.13, 9.935, 6.461], [3.096, 10.369, 3.698], [4.709, 6.418, 0.743], [4.34, 1.556, 9.062], [0.3, 0.415, 4.841], [2.6, 7.592, 2.71], [7.361, 5.417, 10.628], [0.058, 0.909, 7.731], [6.799, 10.762, 10.352], [9.187, 2.376, 5.684], [5.148, 6.197, 3.597], [9.07, 4.015, 1.775], [7.106, 8.38, 4.008], [0.813, 2.312, 1.09], [8.579, 6.311, 8.026], [0.343, 3.367, 3.785], [3.191, 2.393, 2.79], [9.05, 9.545, 3.716], [4.861, 4.647, 9.251], [6.207, 7.085, 6.452], [6.016, 3.973, 1.796], [6.947, 2.722, 9.101], [0.832, 9.958, 2.173], [5.292, 3.202, 4.512], [9.037, 9.127, 8.979], [4.396, 0.887, 1.018], [4.469, 10.704, 6.596], [6.396, 7.899, 9.383], [1.792, 5.649, 5.13], [1.834, 0.124, 10.1], [0.855, 8.216, 10.634]]}}, "structure_relaxed_by_dft": {"cubic_cell_side_angstrom": 10.755, "positions_angstrom": {"La": [[3.278, 7.584, 8.664], [1.17, 4.683, 8.691]], "N": [[1.536, 2.701, 2.628], [8.26, 0.433, 0.386], [3.784, 5.265, 10.543], [9.275, 7.883, 7.696], [7.605, 6.653, 9.466], [9.931, 2.629, 1.213], [6.029, 1.319, 9.454], [6.164, 5.573, 1.122], [1.401, 10.555, 3.622], [0.983, 4.31, 4.957], [3.852, 6.476, 2.302], [4.777, 5.662, 7.989], [1.37, 8.349, 1.62], [3.656, 0.733, 2.536], [5.062, 7.675, 10.403], [7.472, 3.158, 7.579], [10.07, 2.391, 7.243], [1.852, 9.248, 9.778], [0.798, 0.427, 0.783], [2.603, 5.673, 6.599], [9.827, 10.271, 7.927], [6.018, 10.597, 6.242], [1.072, 0.493, 6.374], [10.352, 1.956, 4.458], [7.325, 9.354, 9.493], [4.359, 2.847, 1.364], [7.513, 3.108, 1.631], [3.349, 10.429, 5.316], [4.941, 6.463, 5.338], [5.63, 4.487, 3.396], [9.985, 9.78, 5.093], [6.381, 4.146, 9.859], [5.393, 3.921, 6.032], [7.383, 10.081, 3.803], [8.544, 2.58, 9.68], [9.613, 4.964, 8.287], [1.654, 3.278, 0.013], [7.393, 5.88, 6.783], [9.929, 8.908, 10.468], [9.898, 10.028, 2.337], [3.451, 0.748, 10.33], [3.928, 3.185, 9.241]], "O": [[9.955, 4.372, 3.066], [5.704, 10.693, 0.834], [8.311, 3.738, 5.323], [3.457, 8.881, 3.15], [8.793, 5.183, 0.67], [6.125, 1.841, 4.257], [8.218, 1.108, 5.648], [1.086, 8.638, 6.644], [1.094, 6.746, 9.898], [3.411, 9.618, 7.492], [6.988, 8.154, 5.551], [1.081, 1.092, 8.979], [4.014, 1.217, 7.519], [6.084, 7.441, 3.166], [1.892, 6.886, 4.056], [8.617, 7.953, 3.52], [3.692, 2.886, 4.232], [5.796, 7.964, 7.792]], "Si": [[10.169, 9.066, 6.695], [9.058, 3.357, 8.239], [6.855, 0.498, 5.006], [9.61, 10.246, 0.71], [7.09, 4.244, 6.372], [4.285, 5.277, 6.457], [3.289, 3.617, 0.058], [8.498, 2.104, 0.533], [2.138, 9.912, 6.443], [3.096, 10.351, 3.69], [4.699, 6.42, 0.749], [4.329, 1.555, 9.048], [0.306, 0.414, 4.82], [2.58, 7.582, 2.701], [7.352, 5.422, 10.625], [0.067, 0.905, 7.709], [6.79, 10.744, 10.332], [9.179, 2.373, 5.663], [5.122, 6.194, 3.598], [9.063, 4.014, 1.789], [7.089, 8.375, 3.978], [0.814, 2.297, 1.093], [8.567, 6.296, 8.01], [0.361, 3.367, 3.774], [3.198, 2.388, 2.792], [9.037, 9.53, 3.701], [4.846, 4.645, 9.252], [6.202, 7.084, 6.431], [6.006, 3.974, 1.8], [6.937, 2.725, 9.101], [0.835, 9.949, 2.164], [5.283, 3.2, 4.523], [9.025, 9.113, 8.955], [4.392, 0.877, 1.02], [4.475, 10.693, 6.577], [6.385, 7.888, 9.367], [1.769, 5.675, 5.141], [1.836, 0.113, 10.089], [0.844, 8.196, 10.612]]}}, "run_times": ["melt and quench on the learned potential PET-MAD-S 1.6 (with VASP's single points, to correct its pressure), 6 runs (101 to 103 atoms): 4,637 to 9,542 s each on 4 vCPUs (AMD EPYC, Intel Xeon).", "r²SCAN+rVV10 relaxation in VASP, 6 runs (101 to 103 atoms): 264 to 541 s each on 16 vCPUs (AMD EPYC, Intel Xeon).", "r²SCAN response to a field in VASP, 4 runs (101 to 103 atoms): 661 to 1,997 s each on 16 vCPUs (AMD EPYC, Intel Xeon).", "r²SCAN+rVV10 force constants in VASP, 4 runs (101 to 103 atoms): 553 to 935 s each on 16 vCPUs (AMD EPYC, Intel Xeon).", "r²SCAN+rVV10 elastic constants in VASP, 6 runs (101 to 103 atoms): 620 to 1,241 s each on 16 vCPUs (AMD EPYC, Intel Xeon).", "HSE06 levels in VASP, 4 runs (101 to 103 atoms): 150 to 239 s each on 16 vCPUs (AMD EPYC, Intel Xeon).", "r²SCAN+U levels in VASP, 4 runs (101 to 103 atoms): 109 to 171 s each on 4 vCPUs (AMD EPYC, Intel Xeon).", "r²SCAN+U optical spectrum in VASP, 4 runs (101 to 103 atoms): 363 to 873 s each on 16 vCPUs (AMD EPYC)."]}